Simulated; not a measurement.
{"formula": "Mg0.75Mn0.25V2O4", "space_group": "I4_1/a", "property": "random alloy", "of": {"alloy": "Mg1-xMnxV2O4", "x": 0.25}, "method": {"name": "r²SCAN+U (U = 1.7 eV on Mn and 1 eV on V) on a special quasirandom cell of 112 atoms, at 0 K and without the entropy of mixing; the gap is HSE06's without spin–orbit coupling, from that cell's highest filled level to its lowest empty one", "program": "The DFT code, and icet 4.0 for the arrangement", "known_error": "In our tests on 44 magnetic insulators of 3d metals, HSE06 missed the measured gap, mostly an edge of absorption, by 0.7 eV on average, and was usually too wide."}, "notes": ["The gap is that of one small arrangement, whose outermost levels may lie on a few atoms, so it can differ in a larger cell.", "In our tests two codes' mixing energies differed by up to 1.3 meV per atom, which here would be 0.05 eV in the interaction parameter.", "r²SCAN+U can choose the wrong magnetic order for an end member, or give one to a crystal that really has none.", "The cell holds only 4 Mn atoms, so it is a rough stand-in for a random alloy.", "The distances are means over each shared site's 4 nearest atoms.", "The formation energy is relative to hcp Mg, Mn's fitted energy, V's fitted energy and O₂'s fitted energy."], "values": {"band_gap_eV": 2.66, "mixing_energy_meV_per_atom": 1.1, "interaction_parameter_eV_per_shared_site": 0.041, "formation_energy_eV_per_atom": -2.629, "net_spin_moment_μB_per_atom": null, "mean_sizes_of_spin_moments_in_atomic_spheres_μB": {"Mn": 4.0, "V": 1.51}, "density_g_per_cm3": 4.35, "volume_Å3_per_atom": 10.8, "volume_above_vegards_law_percent": 0.0, "mean_nearest_neighbour_distances_Å": {"Mg–O": 1.97, "Mn–O": 2.02}}, "structure": {"origin_choice": 2, "cell": {"a": 6.013, "c": 8.362}, "sites": [[{"Mg": 0.75, "Mn": 0.25}, "4a", 0, 0.25, 0.125], ["V", "8d", 0, 0, 0.5], ["O", "16f", 0.0085, 0.0206, 0.7391]], "relaxed_in": "r²SCAN+U", "starting_structure": "one between the relaxed MgV2O4 and MnV2O4, both begun in the structure of MgV2O4, which is a measured one from the Crystallography Open Database"}, "ground_state": {"method": "r²SCAN+U", "program": "dft", "energy_above_hull_meV_per_atom": 1}, "notes_on_the_results": {"notes": ["The cell's spins were started in the antiferromagnetic order that was found for MgV2O4, with its ions' orbitals filled as in the end members. Another cell, which was started in MnV2O4's order, gave a mixing energy of 5.5 meV per atom, at x = 0.25. No other start was tried, so a lower state may exist, and a real alloy's spins may be disordered. The mixing energy is taken from each end member's own lowest state, which for MnV2O4 is ferrimagnetic.", "MgV2O4 has no spin on some or all of the sites of Mn, whose spins were started all parallel, which needn't be their own order.", "The structure is the supercell's average, in MgV2O4's symmetry, and the atoms lie up to 0.05 Å from its sites. A learned potential took the relaxation's first steps, and DFT finished it.", "The cell's net moment of 0.18 μB per atom doesn't count as a value, since it may depend on this one arrangement, and on how its spins were started."]}, "run_times": {"this_property": ["r²SCAN+U single point (14 atoms, 4×4×4 k-mesh, spin-polarised): 11 s on 4 vCPUs (AMD EPYC).", "r²SCAN+U search for the lowest filling of the orbitals, 6 runs (spin-polarised, light settings): from 22 s to 11 min (both of those: 28 atoms, 8 k-points) on 4 vCPUs (AMD EPYC), summing to 23 min.", "r²SCAN+U single point, 14 runs: from 6 s (14 atoms, 4×4×4 k-mesh, light settings) to 37 s (14 atoms, 4×4×4 k-mesh, spin-polarised) on 4 vCPUs (AMD EPYC), summing to 4.5 min.", "r²SCAN+U single point, 2 runs (28 atoms, 32 k-points, spin-polarised, light settings): 10 s each on 16 vCPUs (AMD EPYC).", "r²SCAN+U relaxation (14 atoms, 4×4×4 k-mesh, spin-polarised, 7 steps): 19 s on 4 vCPUs (AMD EPYC).", "r²SCAN+U relaxation, 5 runs (spin-polarised): from 8 s (14 atoms, 288 k-points, 2 steps) to 26 s (28 atoms, 36 k-points, 8 steps) on 16 vCPUs, summing to 83 s.", "r²SCAN+U single point with band energies, 2 runs (28 atoms, 144 k-points, spin-polarised): 22 s (bands at 53 k-points) and 26 s (bands at 25 k-points) on 16 vCPUs (AMD EPYC).", "The learned potential PET-OMat, first guess at the structure, which DFT may not use (28 atoms): 9 s on 4 vCPUs (AMD EPYC).", "r²SCAN+U single point, 14 runs (28 atoms, spin-polarised): from 13 s (3×3×3 k-mesh, light settings) to 48 s (36 k-points) on 4 vCPUs (AMD EPYC), summing to 7.3 min.", "r²SCAN+U single point, 32 runs (spin-polarised): from 9 s (14 atoms, 288 k-points) to 13 min (112 atoms, 48 k-points) on 16 vCPUs, summing to 31 min.", "r²SCAN+U relaxation, 8 runs (spin-polarised): from 21 s (28 atoms, 108 k-points, 2 steps) to 8.3 min (112 atoms, 12 k-points, 7 steps) on 16 vCPUs (AMD EPYC), summing to 18 min.", "r²SCAN+U single point with band energies, 4 runs (spin-polarised): from 9 s (14 atoms, 288 k-points, bands at 28 k-points) to 19 min (112 atoms, 48 k-points, bands at 49 k-points) on 16 vCPUs (AMD EPYC), summing to 34 min.", "The learned potential PET-OMat, relaxations of the shaken end members, with the choice of their supercell (112 atoms): 58 s on 4 vCPUs (AMD EPYC).", "icet and the learned potential PET-OMat, search for a special quasirandom structure, and its relaxation to start DFT from (112 atoms): 44 s on 4 vCPUs (AMD EPYC).", "HSE06 single point with band energies (112 atoms, 4 k-points, bands at 1 k-point, spin-polarised): 5.3 min on 32 vCPUs (Intel Xeon).", "Together these used 28 vCPU-hours.", "Its runs, timed or not, include those on its pure end members."]}}